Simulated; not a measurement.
{"formula": "TlNbWO6", "space_group": "Imma", "property": "effective masses", "method": {"name": "r²SCAN without spin–orbit coupling or phonons, as the bare bands' conductivity masses, averaged over each edge's carriers at 300 K", "program": "The DFT code and BoltzTraP2 26.3.1", "known_error": "In our tests against HSE06 with spin–orbit coupling, r²SCAN's mean masses were 8% off for the electrons of 12 semiconductors and 13% off for the holes of nine, which were mostly too light."}, "notes": ["A carrier's mass is the harmonic mean over directions.", "The distance to the next band is the least at one k-point, among the states within 0.1 eV of the edge.", "Spin–orbit coupling on its heavy atoms can change the masses markedly.", "Coordinates of k are in the reciprocal axes of the conventional cell.", "The remaining notes are on the crystal's structure and ground state.", "In a wide-gap oxide of Ti, V, Nb, Ta, Mo or W, the gap in r²SCAN is typically 0 to 15% below the measured edge of absorption, by our tests.", "With spin–orbit coupling a gap in r²SCAN is usually too narrow, so it needn't be nearer the real one than the gap without."], "values": {"electron_mass_mₑ": 1.1, "electron_masses_by_direction_mₑ": {"along a": 0.78, "along c": 1.3, "along b": 1.5}, "electron_density_of_states_mass_mₑ": 1.4, "effective_density_of_conduction_states_at_300_K_per_cm3": 4.3e+19, "conduction_bottom_at": "Γ", "distance_to_the_next_conduction_band_eV": 0.02, "hole_mass_mₑ": 2.2, "hole_masses_by_direction_mₑ": {"along b": 1.3, "along c": 2.7, "along a": 4.3}, "hole_density_of_states_mass_mₑ": 6.9, "effective_density_of_valence_states_at_300_K_per_cm3": 4.6e+20, "valence_top_at": "near k = (0, 0.69, 0)", "distance_to_the_next_valence_band_eV": 0.0}, "structure": {"cell": {"a": 7.285, "b": 7.351, "c": 10.394}, "sites": [["Tl", "4e", 0, 0.25, 0.6651], ["Nb", "4a", 0, 0, 0], ["W", "4c", 0.25, 0.25, 0.25], ["O", "4e", 0, 0.25, 0.3071], ["O", "4e", 0, 0.25, 0.9333], ["O", "16j", 0.1892, 0.067, 0.1282]], "relaxed_in": "r²SCAN", "starting_structure": "a calculated one from the Alexandria database"}, "ground_state": {"method": "r²SCAN", "program": "dft", "energy_above_hull_meV_per_atom": 24, "magnetic_order": "none"}, "notes_on_the_results": {"notes": ["The remaining notes are on the crystal's structure and ground state.", "The crystal lies 24 meV per atom above another structure of this formula, one from our own calculations in space group Ima2."]}, "run_times": {"this_property": ["r²SCAN single point with band energies, 6 runs (18 atoms, 45 k-points): from 7 s (bands at 69 k-points) to 43 s (bands at 320 k-points) on 16 vCPUs (Intel Xeon), summing to 2.2 min.", "BoltzTraP2, band interpolation and Boltzmann transport (18 atoms, 12 bands, 568 irreducible k-points): 17 s on 4 vCPUs (AMD EPYC).", "Together these used 37 vCPU-minutes."]}}